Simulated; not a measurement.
{"formula": "ScWRh6", "space_group": "P4/mmm", "property": "electric field gradients and quadrupole couplings", "method": {"name": "r²SCAN", "program": "dft", "known_error": "In our tests on 74 crystals, 83 quadrupole couplings of various elements lay typically 10% from the measured ones, and within 25% four times in five, though small ones can be far off."}, "notes": ["The gradients are for atoms at rest. Vzz is the tensor's principal value of largest size. A coupling is the size of eQVzz/h, for the isotope's tabulated quadrupole moment Q (Stone, IAEA, INDC(NDS)-0833, 2021). A site's number counts its element's sites in the structure's order.", "Spin–orbit coupling is left out, which can move the gradients at and beside W. In our tests it moved some heavy elements' by next to nothing, and Bi's in Bi₂Se₃ by over half.", "We haven't compared a gradient at W with measurement, so the known error doesn't cover it."], "caution": "Some of these results are doubtful; see the notes after them.", "values": {"sites": {"Sc": {"Vzz_1e21_V_per_m2": 0.07, "asymmetry": 0.0, "Vzz_axis": "along c", "isotope": "45Sc", "quadrupole_coupling_size_MHz": 0.357, "highest_NQR_line_MHz": 0.077}, "W": {"Vzz_1e21_V_per_m2": 0.73, "asymmetry": 0.0}, "Rh1": {"Vzz_1e21_V_per_m2": -2.95, "asymmetry": 0.55}, "Rh2": {"Vzz_1e21_V_per_m2": -3.88, "asymmetry": 0.05}}}, "structure": {"cell": {"a": 5.463, "c": 3.855}, "sites": [["Sc", "1a", 0, 0, 0], ["W", "1c", 0.5, 0.5, 0], ["Rh", "2f", 0, 0.5, 0], ["Rh", "4k", 0.2577, 0.2577, 0.5]], "relaxed_in": "r²SCAN", "starting_structure": "a calculated one from the Alexandria database"}, "ground_state": {"method": "r²SCAN", "program": "dft", "energy_above_hull_meV_per_atom": 0, "magnetic_order": "none"}, "notes_on_the_results": {"notes": ["At Sc, a coarser mesh of k-points changes the gradient by 48%.", "At W, Rh1 and Rh2, a coarser mesh of k-points may change the gradient by up to a quarter, or by 0.04 × 10²¹ V/m² where it is small."]}, "run_times": {"this_property": ["r²SCAN single point with electric field gradients (8 atoms, 3,388 k-points): 15 s on 16 vCPUs (AMD EPYC).", "r²SCAN single point with electric field gradients (8 atoms, 1,620 k-points): 17 s on 4 vCPUs (AMD EPYC).", "Together these used 5.1 vCPU-minutes."]}}